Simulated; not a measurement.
{"formula": "Sr2Sc2Sn2O", "space_group": "I4/mmm", "property": "orbital make-up of the electronic states", "method": {"name": "r²SCAN, with Löwdin's projections of the states", "program": "our DFT code", "known_error": "In our tests on 61 crystals, our DFT code and VASP agreed within 0.05 eV on a centre and 1 point on a share nine times in ten, but another choice of orbitals often changes a share by 10 to 60% of itself, and typically moves a centre by 0.1 eV, or by 0.3 for an early metal's d and 0.7 for a metal's p."}, "notes": ["Our DFT code projects the states on free atoms' orbitals, made orthogonal by Löwdin's method, and our own script averages over energy, so counts and shares are approximate.", "A shell's centre is the mean energy of the middle 80% of its filled states, over all its element's atoms, and its marks are the means around their 10% and 90% points. Its count includes its share of the bonds, so a formally empty shell has one too.", "What a shell has below the lowest energy that is counted, as in the 2s bands of N, O and F, is left out, so its count can be short.", "Energies are from the Fermi level, and states are counted down to −12 eV, or −17 for Sn 5s. A shell may have gaps between its marks, so its centre is a mean and needn't be a level. Weight in a distant band can pull a mark far out, and the centre too.", "Densities of states are of both spins, and are converged to about 5%, except beside narrow peaks and in dips. Those at the Fermi level are averaged over about 0.1 eV, so beside a steep edge they take in its tail.", "The rest of the states lies in shells that aren't named, such as most elements' outer s, or in no orbital, as between the atoms. Most metals' empty p shells aren't projected on, so their neighbours' counts and shares take in part of that weight.", "The empty d shell of Sr is projected on for the shares, and not for the counts.", "The d shells of Sr and Sc are wide enough to take in part of the neighbours' states, so their weight in the filled states and at the Fermi level can be too high.", "These states are calculated without spin–orbit coupling, which would split Sn 5p."], "caution": "The crystal's structure or ground state is in some doubt; see the notes after the results.", "structure": {"cell": {"a": 4.55, "c": 17.081}, "sites": [["Sr", "4e", 0, 0, 0.1682], ["Sc", "4c", 0, 0.5, 0], ["Sn", "4e", 0, 0, 0.3793], ["O", "2a", 0, 0, 0]], "relaxed_in": "r²SCAN", "starting_structure": "a calculated one from the Alexandria database"}, "values": {"filled_shells": {"Sc 3d": {"electrons_per_atom": 1.6, "centre_eV": -2.65, "lower_mark_eV": -6.4, "upper_mark_eV": -0.9}, "Sn 5s": {"electrons_per_atom": 1.6, "centre_eV": -7.38, "lower_mark_eV": -8.0, "upper_mark_eV": -5.3}, "Sn 5p": {"electrons_per_atom": 3.9, "centre_eV": -1.81, "lower_mark_eV": -3.0, "upper_mark_eV": -0.9}, "O 2p": {"electrons_per_atom": 5.1, "centre_eV": -5.51, "lower_mark_eV": -6.2, "upper_mark_eV": -4.8}}, "states_at_the_fermi_level_per_eV_per_atom": 0.051, "mean_states_per_eV_per_atom_in_ranges_from_the_fermi_level": {"−1.5 to 0 eV": 0.45, "−0.3 to 0 eV": 0.034, "0 to 0.3 eV": 0.21, "0 to 1.5 eV": 0.78}, "shares_at_the_fermi_level_percent": {"Sc 3d": 59, "Sn 5p": 25, "Sr 4d": 6, "O 2p": 2, "Sn 5s": 1, "the rest": 6}, "states_at_the_fermi_level_per_eV_per_atom_of_its_element": {"Sr 4d": 0.011, "Sc 3d": 0.11, "Sn 5s": 0.002, "Sn 5p": 0.046, "O 2p": 0.007}}, "ground_state": {"method": "r²SCAN", "program": "our DFT code", "energy_above_hull_meV_per_atom": 0, "magnetic_order": "none"}, "notes_on_the_results": {"notes": ["Within 1.5 eV of the Fermi level the density of states, per eV and atom and averaged over about 0.1 eV, is highest (1.38) at +0.95 eV. Within 1.5 eV of the Fermi level it is lowest (0.028) at −0.10 eV.", "The remaining notes are on the crystal's structure and ground state.", "The ground state's bands, in r²SCAN, touch or overlap only slightly, and that functional can close a real gap."]}, "run_times": {"this_property": ["Our DFT code, r²SCAN single point with density of states, 2 runs (7 atoms, 8×8×8 k-mesh, 15×15×15 k-mesh for the density of states): 19 to 21 s each on 16 vCPUs (AMD EPYC).", "Of these, the runs added for the analysis of the shells (methods run: r²SCAN) used 5.6 vCPU-minutes.", "Of these, the runs added for the analysis of the Fermi level (methods run: r²SCAN) used 5.1 vCPU-minutes.", "A calculation may also rest on runs that weren't added for it."]}}